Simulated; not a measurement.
{"formula": "Ba2Au3In4Ga", "space_group": "P-4m2", "property": "relaxed structure and formation energy", "method": {"name": "r²SCAN", "program": "dft", "known_error": "On alloys and other crystals with few anions or none in our tests, it missed measured formation enthalpies by 0.05 eV per atom and volumes by 1.5% on average. Its competing phases and elements may have used any of our builds. Put on one zero, their energies agreed within 0.13 meV per atom in nine of ten, but about one magnetic run in fifty ended in another state."}, "notes": ["A learned potential took the relaxation's first steps, and DFT finished it. No distortion of lower symmetry was looked for, except any that an order of spins or orbitals brings, so the crystal may be unstable against one.", "The values with spin–orbit coupling rest on a further run, with no atom moved. All the others leave it out.", "The hull is built from a list of measured and predicted phases of these elements, in the same method. Most of those were relaxed by a learned potential and then loosely by DFT, which in a few left the potential's cell as it was.", "In our tests the cohesive energies of 22 transition metals missed by 0.4 eV per atom on average, and a compound carries its elements' errors in proportion.", "The states at the Fermi level are averaged over about 0.1 eV.", "A label such as Au1 counts that element's sites, in the structure's order.", "The formation energy is relative to bcc Ba, fcc Au, tetragonal In and α-Ga.", "Our list of phases has no other structure of this formula, so none was compared."], "structure": {"cell": {"a": 4.834, "c": 11.274}, "sites": [["Ba", "2g", 0, 0.5, 0.2441], ["Au", "1a", 0, 0, 0], ["Au", "2g", 0, 0.5, 0.6294], ["In", "1c", 0.5, 0.5, 0.5], ["In", "1d", 0, 0, 0.5], ["In", "2g", 0, 0.5, 0.8739], ["Ga", "1b", 0.5, 0.5, 0]], "relaxed_in": "r²SCAN", "before_relaxation": {"source": "a calculated one from the Alexandria database", "space_group": "P-4m2", "cell": {"a": 4.913, "c": 11.266}, "sites": [["Ba", "2g", 0, 0.5, 0.2435], ["Au", "1a", 0, 0, 0], ["Au", "2g", 0, 0.5, 0.6286], ["In", "1c", 0.5, 0.5, 0.5], ["In", "1d", 0, 0, 0.5], ["In", "2g", 0, 0.5, 0.8742], ["Ga", "1b", 0.5, 0.5, 0]]}}, "values": {"formation_energy_eV_per_atom": -0.615, "energy_above_hull_meV_per_atom": 25, "cohesive_energy_eV_per_atom": 3.29, "band_gap_eV": 0.0, "states_at_fermi_level_per_eV_per_atom": 0.52, "unenhanced_sommerfeld_coefficient_mJ_per_K2_per_mol_of_atoms": 1.22, "density_g_per_cm3": 8.79, "volume_Å3_per_atom": 26.35, "magnetic_order": "none", "formation_energy_with_spin_orbit_eV_per_atom": -0.624, "band_gap_with_spin_orbit_eV": 0.0, "states_at_fermi_level_with_spin_orbit_per_eV_per_atom": 0.5, "dimensions_of_bonding": 3, "is_polar": false, "nearest_neighbours_Å": {"Au–In": 2.76, "In–Ga": 2.8, "Ba–Au": 3.66}, "neighbours": {"Ba": "6 Au (2 at 3.66 and 4 at 3.70 Å), 2 Ga at 3.66 Å and 8 In (4 at 3.67 and 4 at 3.76 Å)", "Au1": "4 In at 2.80 Å, 4 Ga at 3.42 Å and 4 Ba at 3.66 Å", "Au2": "5 In (1 at 2.76 and 4 at 2.82 Å) and 4 Ba at 3.70 Å", "In1 and In2": "4 Au at 2.82 Å, 4 In at 3.42 Å and 4 Ba at 3.76 Å [distorted cuboctahedron]", "In3": "3 Au (1 at 2.76 and 2 at 2.80 Å), 2 Ga at 2.80 Å and 4 Ba at 3.67 Å", "Ga": "4 In at 2.80 Å, 4 Au at 3.42 Å and 4 Ba at 3.66 Å"}, "lowest_mixture_of_other_formulas": [{"formula": "BaAu2In2", "space_group": "Pnma", "share_of_atoms": 0.5, "formation_energy_eV_per_atom": -0.658, "structure_is_from": "the Materials Project"}, {"formula": "BaAuIn2Ga", "space_group": "I4mm", "share_of_atoms": 0.5, "formation_energy_eV_per_atom": -0.621, "structure_is_by_analogy": true}], "energy_above_that_mixture_meV_per_atom": 25}, "notes_on_the_results": {"notes": ["No lower state came from starting with parallel spins."]}, "run_times": {"relaxation_and_ground_state": ["The learned potential PET-MAD, first guess at the structure, which DFT may not use (10 atoms): 11 s on 4 vCPUs (AMD EPYC).", "r²SCAN single point, 5 runs (10 atoms): from 17 s (128 k-points, light settings) to 36 s (300 k-points) on 4 vCPUs (Intel Xeon), summing to 2.4 min.", "r²SCAN relaxation (10 atoms, 144 k-points, 4 steps): 15 s on 16 vCPUs (Intel Xeon).", "r²SCAN single point with band energies (10 atoms, 192 k-points, bands at 104 k-points): 23 s on 16 vCPUs (Intel Xeon).", "r²SCAN single point with density of states (10 atoms, 72 k-points, 576-point k-mesh for the density of states): 40 s on 4 vCPUs (Intel Xeon).", "r²SCAN+SOC single point with density of states (10 atoms, 72 k-points, 576-point k-mesh for the density of states): 77 s on 16 vCPUs (Intel Xeon).", "Together these used 44 vCPU-minutes."]}}